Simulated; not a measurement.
{"formula": "LaPtAuSn2", "space_group": "P2_1/m", "property": "Bader charges", "method": {"name": "r²SCAN, with Bader's analysis of the density", "program": "our DFT code", "known_error": "In our tests on over 100 crystals, our DFT code's and VASP's mean charges of an element differed by 0.01 e in the median, and by about 0.3 e at most, in perchlorates, where our DFT code's match a calculation with all the electrons."}, "notes": ["Sites are numbered by element in the order of the structure's list, and are given only where an element's atoms differ by 0.05 e or more.", "A Bader charge is not an oxidation state: in a salt it's usually smaller, and in an alloy it also counts how the atoms share the space.", "Our own script averages the atoms' charges, and gives any maximum of the density on a bond between two like atoms of a non-metal or metalloid to those atoms.", "Electrons between the atoms, as in an electride, count as an atom's unless the density has a maximum there.", "The values leave out spin–orbit coupling."], "structure": {"cell": {"a": 4.667, "b": 4.652, "c": 10.795, "beta": 90.69}, "sites": [["La", "2e", 0.2389, 0.25, 0.2479], ["Pt", "2e", 0.2509, 0.25, 0.6212], ["Au", "2e", 0.78, 0.25, 0.0006], ["Sn", "2e", 0.278, 0.25, 0.8626], ["Sn", "2e", 0.7482, 0.25, 0.5003]], "relaxed_in": "r²SCAN", "starting_structure": "a calculated one from the Open Quantum Materials Database"}, "values": {"mean_charges_e": {"La": 1.62, "Pt": -1.51, "Au": -0.92, "Sn": 0.4}, "charges_of_unlike_sites_e": {"Sn1": 0.31, "Sn2": 0.5}, "mean_basin_volumes_Å3": {"La": 23.6, "Pt": 26.7, "Au": 25.0, "Sn": 20.9}}, "ground_state": {"method": "r²SCAN", "program": "our DFT code", "energy_above_hull_meV_per_atom": 0, "magnetic_order": "none"}, "run_times": {"this_property": ["Our DFT code, r²SCAN single point with Bader charges (10 atoms, 384 k-points): 17 s on 16 vCPUs (AMD EPYC)."]}}